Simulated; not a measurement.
{"material": "amorphous Ge₄₁Si₂₅Se₂₉S₅", "nominal_atomic_percent": {"Ge": 41.0, "S": 5.0, "Se": 29.0, "Si": 25.0}, "how_its_cells_were_made": "A learned potential (a NEP) cooled 6 melts of about 100 atoms (starting temperature 1200 K) at 0.7 K/ps, under 0.3 GPa, and another, PET-MAD, annealed them. VASP, in r²SCAN+rVV10 without spin, then relaxed each glass's atoms and volume at 0 K. The melts were cooled under a load, which was chosen to bring six trial glasses near their measured densities. So fast a quench leaves more disorder than a real glass has, and the composition may really crystallise or unmix.", "cell": "Number 1 of 6. One cell's values scatter about the glass's.", "atoms_in_the_cell": {"Ge": 41, "S": 5, "Se": 29, "Si": 25}, "structure": {"method": "A learned potential's quench, last relaxed in r²SCAN+rVV10 by our DFT code.", "cubic_cell_side_angstrom": 13.474, "positions_angstrom": {"Ge": [[3.06, 8.71, 10.69], [10.37, 11.32, 3.93], [10.13, 5.71, 0.22], [8.68, 12.94, 4.53], [10.67, 1.6, 2.52], [11.92, 8.63, 5.74], [12.71, 0.84, 3.6], [8.06, 13.17, 8.65], [5.15, 7.9, 11.81], [3.46, 9.23, 4.58], [9.47, 1.82, 4.72], [11.09, 3.12, 6.34], [8.76, 1.23, 12.64], [6.74, 13.36, 12.17], [2.43, 12.26, 2.55], [2.16, 2.84, 11.37], [7.31, 12.07, 6.42], [7.6, 7.63, 7.41], [0.08, 10.39, 5.16], [1.03, 8.61, 1.2], [3.3, 10.51, 6.68], [4.35, 13.15, 3.85], [6.11, 5.18, 2.23], [1.5, 10.06, 3.22], [0.02, 5.26, 7.66], [5.95, 2.81, 3.19], [7.85, 12.83, 2.27], [8.75, 5.31, 6.88], [1.05, 0.78, 2.04], [13.33, 2.66, 5.15], [5.31, 5.47, 11.5], [5.21, 10.17, 1.25], [0.92, 7.66, 12.04], [0.09, 13.39, 7.99], [7.83, 11.16, 12.09], [4.81, 0.39, 0.16], [3.6, 11.78, 0.43], [5.59, 4.04, 0.01], [5.14, 7.35, 7.56], [3.66, 2.55, 13.4], [2.4, 2.87, 2.21]], "S": [[11.55, 12.92, 6.79], [4.17, 0.28, 7.52], [3.94, 3.96, 6.93], [11.04, 11.93, 0.3], [8.57, 7.85, 13.32]], "Se": [[1.36, 1.45, 6.51], [8.59, 7.92, 3.48], [4.76, 7.87, 0.73], [12.06, 8.54, 1.5], [0.57, 10.27, 12.66], [0.4, 0.67, 13.18], [9.23, 1.79, 8.73], [3.76, 2.12, 4.19], [5.48, 10.22, 3.66], [0.9, 4.41, 12.89], [6.13, 0.73, 9.98], [0.19, 6.17, 3.55], [11.66, 3.48, 1.3], [12.05, 7.26, 11.21], [5.74, 10.76, 9.31], [2.52, 12.67, 10.43], [4.6, 6.98, 5.1], [7.26, 2.75, 5.21], [10.3, 5.25, 8.77], [8.52, 7.95, 9.82], [11.98, 2.81, 10.87], [0.23, 9.89, 8.94], [10.47, 5.23, 4.96], [1.79, 6.96, 7.05], [3.1, 5.25, 10.36], [8.95, 4.75, 11.75], [11.29, 12.71, 10.49], [6.49, 4.61, 9.56], [8.49, 4.32, 1.86]], "Si": [[12.49, 6.29, 5.6], [10.78, 10.4, 1.77], [2.7, 10.82, 11.89], [4.08, 9.26, 8.54], [8.83, 9.17, 1.56], [4.51, 12.68, 9.32], [7.36, 8.84, 11.72], [7.9, 3.41, 13.25], [12.87, 2.72, 12.98], [9.31, 11.65, 10.18], [1.04, 11.22, 7.19], [7.45, 10.88, 1.0], [2.85, 5.42, 5.76], [4.55, 5.22, 8.51], [9.66, 9.81, 8.75], [8.34, 9.86, 6.77], [9.76, 9.32, 4.98], [12.25, 12.33, 4.87], [10.27, 1.29, 10.74], [12.05, 6.76, 8.95], [5.91, 0.6, 2.24], [4.86, 12.28, 6.09], [1.4, 4.3, 4.1], [11.78, 8.91, 8.1], [9.74, 0.05, 1.01]]}}, "density": {"method": "The volume that VASP's r²SCAN+rVV10 gave after the learned potential's quench.", "known_error": "It was about 4% under the measured density in 32 chalcogenide glasses and films.", "g_per_cm3": 4.16}, "thermal_conductivity": {"method": "Calculated by the harmonic theory of Allen and Feldman, in r²SCAN+rVV10 without spin, by our plane-wave PAW DFT code. That relaxed the cell's atoms again at its volume, to 0.003 eV/Å, and found its force constants by perturbation theory, at 300 eV and Γ. They were interpolated to 4×4×4 wavevectors, with the long-ranged forces of the Born charges. A mode's diffusivity sums its couplings to the others by the heat flux, and we gave that sum's delta function a Gaussian's standard deviation of 0.57 meV, which is four spacings of the lower half of the modes. The modes have Bose–Einstein statistics, and the structure is frozen at every temperature. Anharmonicity, the long free paths of sound waves, any electrons' heat and a film's interfaces are left out.", "known_error": "It usually reads low, and it failed its check on changes. For about 35 chalcogenide glasses and films at room temperature, it gave a median of about 0.75 of the measured value, and 0.6 to 1.15 for eight in ten. Most bulk selenides read about 0.7, as did Ge₂Sb₂Te₅, the best-measured film, while one laboratory's films and two Te-rich glasses mostly read high. It followed the changes among bulk Ge–Ga–Se glasses, but among like tellurides it did worse than assuming none. Other temperatures are unchecked, and many such glasses soften or crystallise below 600 K.", "at_300_k_w_per_m_k": 0.239, "along_x_y_and_z_at_300_k_w_per_m_k": [0.248, 0.22, 0.248], "by_temperature_w_per_m_k": {"100 K": 0.201, "150 K": 0.222, "200 K": 0.231, "250 K": 0.236, "300 K": 0.239, "400 K": 0.242, "500 K": 0.243, "600 K": 0.244}}, "dielectric_response": {"method": "Perturbation theory in r²SCAN+rVV10 by our DFT code, on one shifted k-point, with the ions' part from the harmonic modes at Γ. One soft mode can dominate that part in a cell.", "known_error": "These weren't checked against measurements, and defect levels in a quenched cell's gap can inflate them. In 99 chalcogenide cells the electronic constant was a median 6% above that of a method in VASP, and the static one 9%. In this cell, the program warned that the k-points may be too few for this response.", "electronic_dielectric_constant": 12.3, "static_dielectric_constant": 17.8, "mean_born_charges_e": {"Ge": 0.74, "S": -1.95, "Se": -1.83, "Si": 1.3}}, "run_times": ["r²SCAN+rVV10 relaxation, perturbation theory with a field and Allen–Feldman sums in our DFT code (100 atoms): 687 s on 16 vCPUs (AMD EPYC)."]}